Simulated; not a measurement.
{"formula": "(C6H6O2)(C10H2N4)", "space_group": "P-1", "property": "spin–orbit splittings at the band edges", "method": {"name": "r²SCAN with spin–orbit coupling", "program": "dft", "known_error": "In our tests on 11 semiconductors with no atom heavier than tellurium, r²SCAN's split-off energies were typically 5% under the measured ones (in Carrier and Wei, arXiv:cond-mat/0403409), while its gaps are usually too narrow, and its spin splittings have had only one test against measurement (Sakano et al., arXiv:1205.3005)."}, "notes": ["The bands, and so the gap, were made self-consistent with spin–orbit coupling, with no atom moved.", "The crystal has an inversion, which with time reversal keeps every level twofold, so no band's spins are split.", "Coordinates of k are in the reciprocal axes of the conventional cell."], "caution": "The crystal's structure or ground state is in some doubt; see the notes after the results.", "structure": {"cell": {"a": 6.331, "b": 7.108, "c": 8.196, "alpha": 109.95, "beta": 110.5, "gamma": 91.74}, "sites": [["C", "2i", 0.0264, 0.0868, 0.187], ["C", "2i", 0.1091, 0.4867, 0.8758], ["C", "2i", 0.1075, 0.6319, 0.1862], ["C", "2i", 0.1712, 0.0525, 0.9451], ["C", "2i", 0.1971, 0.1385, 0.1327], ["C", "2i", 0.2169, 0.4717, 0.7472], ["C", "2i", 0.216, 0.6179, 0.0623], ["C", "2i", 0.2114, 0.7685, 0.3762], ["H", "2i", 0.0482, 0.1534, 0.3334], ["H", "2i", 0.3136, 0.0251, 0.7666], ["H", "2i", 0.3502, 0.2459, 0.2353], ["H", "2i", 0.3802, 0.7101, 0.1085], ["O", "2i", 0.3367, 0.1133, 0.8953], ["N", "2i", 0.287, 0.8803, 0.5307], ["N", "2i", 0.3025, 0.4562, 0.6406]], "relaxed_in": "r²SCAN+rVV10", "starting_structure": "a measured one from the Crystallography Open Database"}, "values": {"r²SCAN_gap_without_the_coupling_eV": 0.88, "r²SCAN_gap_with_the_coupling_eV": 0.88, "valence_top_at": "Γ", "conduction_bottom_at": "zone-boundary point k = (0.5, 0, 0)", "valence_spin_splitting_meV": 0, "valence_spin_splitting_coefficient_α_eV_Å": 0, "conduction_spin_splitting_meV": 0, "conduction_spin_splitting_coefficient_α_eV_Å": 0}, "ground_state": {"method": "r²SCAN+rVV10", "program": "dft", "energy_above_hull_meV_per_atom": 347, "magnetic_order": "none"}, "notes_on_the_results": {"notes": ["Without the coupling, neither edge is a threefold level that lies clear of the other bands, so no split-off energy is given.", "The remaining notes are on the crystal's structure and ground state.", "In our tests on crystals of molecules, so narrow a gap in r²SCAN+rVV10 was typically 25 to 40% narrower than HSE06's, which may itself be too narrow."]}, "run_times": {"this_property": ["r²SCAN single point, 2 runs (30 atoms): 7 s (36 k-points) and 10 s (150 k-points) on 16 vCPUs (AMD EPYC).", "r²SCAN single point with band energies, 2 runs (30 atoms, 96 k-points): 10 s (bands at 14 k-points) and 15 s (bands at 197 k-points) on 16 vCPUs (AMD EPYC).", "r²SCAN+SOC single point with band energies (30 atoms, 48 k-points, with a search for the band edges over many further k-points): 13 s on 16 vCPUs (Intel Xeon).", "Together these used 15 vCPU-minutes."]}}